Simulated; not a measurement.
{"formula": "YScC", "space_group": "C2/m", "property": "relaxed structure and formation energy", "method": {"name": "r²SCAN+rVV10", "program": "dft", "known_error": "On layered crystals in our tests, it missed measured formation enthalpies by 0.08 eV per atom and volumes by 1.9% on average. Its competing phases and elements may have used any of our builds. Put on one zero, their energies agreed within 0.13 meV per atom in nine of ten, but about one magnetic run in fifty ended in another state."}, "notes": ["A learned potential took the relaxation's first steps, and DFT finished it. No distortion of lower symmetry was looked for, except any that an order of spins or orbitals brings, so the crystal may be unstable against one.", "The hull is built from a list of measured and predicted phases of these elements, in the same method. Most of those were relaxed by a learned potential and then loosely by DFT, which in a few left the potential's cell as it was.", "In our tests the cohesive energies of 22 transition metals missed by 0.4 eV per atom on average, and a compound carries its elements' errors in proportion.", "The states at the Fermi level are averaged over about 0.1 eV.", "Our list of phases has no other structure of this formula, so none was compared."], "caution": "Some of these results are doubtful; see the notes after them.", "structure": {"cell": {"a": 11.889, "b": 3.486, "c": 5.985, "beta": 101.7}, "sites": [["Y", "4i", 0.1319, 0, 0.366], ["Sc", "4i", 0.352, 0, 0.1229], ["C", "4i", 0.2466, 0, 0.76]], "relaxed_in": "r²SCAN+rVV10", "before_relaxation": {"source": "a calculated one from the Alexandria database", "space_group": "C2/m", "cell": {"a": 11.989, "b": 3.492, "c": 5.999, "beta": 101.92}, "sites": [["Y", "4i", 0.1322, 0, 0.3654], ["Sc", "4i", 0.3515, 0, 0.1239], ["C", "4i", 0.247, 0, 0.76]]}}, "values": {"formation_energy_eV_per_atom": -0.496, "energy_above_hull_meV_per_atom": 12, "cohesive_energy_eV_per_atom": 5.92, "band_gap_eV": 0.0, "states_at_fermi_level_per_eV_per_atom": 0.46, "unenhanced_sommerfeld_coefficient_mJ_per_K2_per_mol_of_atoms": 1.07, "density_g_per_cm3": 3.99, "volume_Å3_per_atom": 20.24, "magnetic_order": "ferromagnetic", "kind_of_order_is_decided_in_this_method": false, "net_moment_μB_per_formula_unit": 0.29, "dimensions_of_bonding": 2, "is_polar": false, "nearest_neighbours_Å": {"Sc–C": 2.28, "Y–C": 2.47}, "neighbours": {"Y": "3 C (1 at 2.47 and 2 at 2.48 Å), 5 Sc (1 at 3.24, 2 at 3.44 and 2 at 3.49 Å) and 4 Y (2 at 3.42 and 2 at 3.49 Å)", "Sc": "3 C (1 at 2.28 and 2 at 2.29 Å), 4 Sc (2 at 3.11 and 2 at 3.49 Å) and 5 Y (1 at 3.24, 2 at 3.44 and 2 at 3.49 Å)", "C": "3 Sc (1 at 2.28 and 2 at 2.29 Å) and 3 Y (1 at 2.47 and 2 at 2.48 Å) [CSc₃Y₃ octahedron, angles 86 to 99°]"}, "lowest_mixture_of_other_formulas": [{"formula": "Sc2C", "space_group": "R-3m", "share_of_atoms": 0.5, "formation_energy_eV_per_atom": -0.588, "structure_is_by_analogy": true}, {"formula": "Y2C", "space_group": "R-3m", "share_of_atoms": 0.5, "formation_energy_eV_per_atom": -0.428, "structure_is_from": "the Materials Project"}], "energy_above_that_mixture_meV_per_atom": 12}, "notes_on_the_results": {"notes": ["Through its 3 C, Y shares edges with 2 Y and 1 Sc, and corners with 2 Y (Y–C–Y 89°) and 7 Sc. Through its 3 C, Sc shares edges with 1 Y and 2 Sc, and corners with 7 Y and 2 Sc (Sc–C–Sc 99°).", "The strongest bonds, judged by their lengths, form layers, and the shortest contact between those is Y–Sc at 3.78 Å.", "The formation energy is relative to hcp Y (ferromagnetic in r²SCAN+rVV10, unlike the real metal; the moments lower that metal by about 40 meV per Y atom), hcp Sc (ferromagnetic in r²SCAN+rVV10, unlike the real metal; the moments lower that metal by about 40 meV per Sc atom) and graphite.", "The relaxed crystal is itself among the listed phases, one from Alexandria.", "The magnetic order is undecided, since no order with opposed spins was tried. DFT often gives a metal weak moments that the real one lacks, so this one's may not be real."]}, "run_times": {"relaxation_and_ground_state": ["The learned potential PET-MAD, first guess at the structure, which DFT may not use (6 atoms): 13 s on 4 vCPUs (AMD EPYC).", "r²SCAN+rVV10 single point, 2 runs (6 atoms): 11 s (432 k-points, light settings) and 14 s (80 k-points, spin-polarised) on 4 vCPUs (AMD EPYC).", "r²SCAN+rVV10 single point, 4 runs (6 atoms): from 9 s (768 k-points) to 19 s (768 k-points, spin-polarised) on 16 vCPUs (AMD EPYC), summing to 48 s.", "r²SCAN+rVV10 relaxation, 2 runs (6 atoms, 5 steps): 10 s (384 k-points) and 21 s (360 k-points, spin-polarised) on 16 vCPUs (AMD EPYC).", "r²SCAN+rVV10 single point with band energies (6 atoms, 768 k-points, bands at 514 k-points, spin-polarised): 35 s on 16 vCPUs (AMD EPYC).", "Together these used 33 vCPU-minutes."]}}